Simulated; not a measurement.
{"formula": "MnWO4", "space_group": "P2/c", "property": "relaxed structure and ground state", "method": {"name": "RPBE", "program": "dft", "in_general": "The crystal is relaxed with density functional theory in a plane-wave PAW code, using RPBE, a GGA functional, with spin. DFT starts from a learned potential's guess (PET-MAD or PET-OMat) where that lies near the starting structure, and from the starting structure too where the guess goes far. A few collinear magnetic orders are tried wherever a moment survives, and the relaxation keeps the starting symmetry unless such an order lowers it. All this is at 0 K, for perfectly ordered crystals, without zero-point energy, spin–orbit coupling, a Hubbard U or long-range dispersion forces."}, "structure": {"cell": {"a": 4.869, "b": 5.933, "c": 5.046, "beta": 91.32}, "sites": [["Mn", "2e", 0, 0.1842, 0.25], ["W", "2f", 0.5, 0.6774, 0.25], ["O", "4g", 0.2481, 0.1328, 0.6013], ["O", "4g", 0.2892, 0.3946, 0.0582]], "relaxed_in": "RPBE", "starting_structure": "a measured one from the Crystallography Open Database", "before_relaxation": {"space_group": "P2/c", "cell": {"a": 4.828, "b": 5.761, "c": 4.997, "beta": 91.14}, "sites": [["Mn", "2e", 0, 0.1849, 0.25], ["W", "2f", 0.5, 0.68, 0.25], ["O", "4g", 0.25, 0.125, 0.608], ["O", "4g", 0.289, 0.398, 0.059]]}}, "values": {"volume_Å3_per_atom": 12.14, "density_g_per_cm3": 6.9, "formation_energy_eV_per_atom": -1.857, "band_gap_eV": 1.63, "least_direct_gap_eV": 1.72, "magnetic_order": "antiferromagnetic", "net_spin_moment_μB_per_formula_unit": 0.0, "largest_atomic_spin_moment_μB": 4.06}, "measured": ["Measured at an unlisted temperature: a = 4.828 Å, b = 5.761 Å, c = 4.997 Å and β = 91.14° (Zeitschrift für Kristallographie 207, 193, 1993; COD 9013908). The relaxed volume is 4.9% larger. In the measured cell, the relaxed fractional coordinates put every atom within 0.06 Å of its measured place."], "notes_on_the_results": {"notes": ["Relaxed MnWO₄: space group P2/c, 12 atoms in the primitive cell, 12.14 Å³ per atom, 6.90 g/cm³", "Neighbours: Mn has 6 O (2 at 2.13, 2 at 2.14 and 2 at 2.37 Å) [MnO₆ octahedron, uneven bonds, angles 75 to 108°]. W has 6 O (2 at 1.81, 2 at 1.93 and 2 at 2.18 Å) [WO₆ octahedron, uneven bonds, angles 74 to 103°]. O1 has 1 W at 1.81 Å and 2 Mn at 2.14 and 2.37 Å. O2 has 2 W at 1.93 and 2.18 Å and 1 Mn at 2.13 Å. The shortest W–W distance is 3.29 Å, Mn–Mn 3.34 Å and Mn–W 3.56 Å.", "Formation energy: −1.857 eV per atom, from α-Mn (space group I-43m, taken as ferrimagnetic, unlike the real metal), bcc W (space group Im-3m) and O₂ molecules.", "Magnetism: antiferromagnetic, with no net moment. Spins are opposed in half of the Mn–Mn pairs at 3.34 Å and in half at 4.52 Å. The moments within atomic spheres, whose radii are about 0.4 of each atom's shortest bond and so grow with it, are Mn ±4.06 μB.", "This is the lowest state found from 14 collinear starts. On the structure relaxed from parallel spins, rougher runs with fewer k-points give the states these energies in meV per Mn, by the share of Mn–Mn pairs that are opposed: this order (half at 3.37 Å, half at 4.88 Å, all at 5.95 Å and none at 5.98 Å), −24; none at 3.37 Å, all at 4.88 Å, none at 5.95 Å and all at 5.98 Å, −22; half at 3.37 Å, none at 4.88 Å, all at 5.95 Å and half at 5.98 Å, −21; all at 3.37 Å, all at 4.88 Å, all at 5.95 Å and none at 5.98 Å, −19.8; parallel, 0. With each relaxed and with the full k-points, this state lies 25 meV per Mn below parallel spins. The list leaves out further states, from −19.7 up.", "Band gap (RPBE): 1.63 eV, indirect. The least direct gap is 1.72 eV. That is in the zone of the magnetic cell, which is 4 times as large as the crystal's primitive cell and folds its bands."]}, "run_times": {"this_calculation": ["RPBE single point, 22 runs (spin-polarised): from 7 s (12 atoms, 48 k-points, light settings) to 45 s (12 atoms, 256 k-points) on 4 vCPUs (Intel Xeon), summing to 5.3 min.", "RPBE single point, 2 runs (spin-polarised): 27 s (24 atoms, 128 k-points) and 58 s (48 atoms, 64 k-points) on 16 vCPUs (Intel Xeon).", "RPBE relaxation, 3 runs (spin-polarised): from 31 s (12 atoms, 150 k-points, 9 steps) to 2.9 min (48 atoms, 18 k-points, 7 steps) on 16 vCPUs (Intel Xeon), summing to 4.9 min.", "RPBE single point with band energies, 3 runs (48 atoms, 64 k-points, spin-polarised): from 60 s (bands at 17 k-points) to 4.5 min (bands at 49 k-points) on 16 vCPUs, summing to 8.7 min.", "Together these used 4.4 vCPU-hours."]}}